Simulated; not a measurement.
{"formula": "EuAsO2Br", "space_group": "P2_1/m", "property": "electric field gradients and quadrupole couplings", "method": {"name": "r²SCAN", "program": "dft", "known_error": "In our tests on 74 crystals, none a known magnet or with a U, 83 quadrupole couplings lay typically 10% from the measured ones, but small ones can be far off, and in four salts with nearly degenerate d orbitals Fe's Mössbauer splittings were mostly 1.6 to 3 times too large."}, "notes": ["The gradients are for atoms at rest. Vzz is the tensor's principal value of largest size. A coupling is the size of eQVzz/h, for the isotope's tabulated quadrupole moment Q (Stone, IAEA, INDC(NDS)-0833, 2021). A site's number counts its element's sites in the structure's order.", "Spin–orbit coupling is left out, which can move the gradients at and beside Eu. In our tests it moved some heavy elements' by next to nothing, and Bi's in Bi₂Se₃ by over half.", "We haven't compared a gradient at Eu with measurement, so the known error doesn't cover it.", "The gradients are those of the magnetic state, whose order, uneven filling of the orbitals or slight distortion can give a site a gradient or an asymmetry that the structure's symmetry forbids. Where it makes a site's atoms differ, the largest is given. An NQR line leaves out the hyperfine field of that order, which would split it.", "The remaining notes are on the crystal's structure and ground state.", "r²SCAN can make the volume of a compound of divalent Eu 5% too small.", "r²SCAN puts europium's filled 4f states too high, so the real gap may be much wider than r²SCAN's.", "r²SCAN can choose the wrong magnetic order, or give one to a crystal that really has none."], "caution": "Some of these results are doubtful; see the notes after them.", "structure": {"cell": {"a": 7.112, "b": 4.164, "c": 7.175, "beta": 103.66}, "sites": [["Eu", "2e", 0.1945, 0.25, 0.4242], ["As", "2e", 0.1254, 0.25, 0.9141], ["O", "2e", 0.9511, 0.25, 0.0668], ["O", "2e", 0.9873, 0.25, 0.6755], ["Br", "2e", 0.5727, 0.25, 0.2934]], "relaxed_in": "r²SCAN", "starting_structure": "a calculated one from the Open Quantum Materials Database"}, "values": {"sites": {"Eu": {"Vzz_1e21_V_per_m2": 9.15, "asymmetry": 0.75, "isotope": "151Eu", "quadrupole_coupling_size_MHz": 200, "highest_NQR_line_MHz": 55.0}, "As": {"Vzz_1e21_V_per_m2": -28.3, "asymmetry": 0.89, "isotope": "75As", "quadrupole_coupling_size_MHz": 213, "highest_NQR_line_MHz": 120}, "O1": {"Vzz_1e21_V_per_m2": -8.02, "asymmetry": 0.6, "isotope": "17O", "quadrupole_coupling_size_MHz": 4.96, "highest_NQR_line_MHz": 1.4}, "O2": {"Vzz_1e21_V_per_m2": 9.06, "asymmetry": 0.16, "isotope": "17O", "quadrupole_coupling_size_MHz": 5.61, "highest_NQR_line_MHz": 1.67}, "Br": {"Vzz_1e21_V_per_m2": 4.29, "asymmetry": 0.81, "Vzz_axis": "at 29° to its shortest bond (to Eu)", "isotope": "79Br", "quadrupole_coupling_size_MHz": 32.0, "highest_NQR_line_MHz": 17.7}}}, "ground_state": {"method": "r²SCAN", "program": "dft", "energy_above_hull_meV_per_atom": 78, "magnetic_order": "ferromagnetic", "kind_of_order_is_decided_in_this_method": false}, "notes_on_the_results": {"notes": ["By Löwdin's projections, Br's p orbital along the axis of Vzz holds 1.78 electrons, and the two across it 1.82 each on average. These counts move charge from anions to cations, so they compare only between sites with like neighbours, and to about 0.03 electron. In our tests an imbalance of under 0.2 electron followed the gradient poorly.", "Where the asymmetry is near 1, Vzz's sign and axis say little.", "The remaining notes are on the crystal's structure and ground state.", "The magnetic order is undecided, since the lowest states are too close to rank with confidence."]}, "run_times": {"this_property": ["r²SCAN single point with electric field gradients (10 atoms, 224 k-points, spin-polarised): 25 s on 16 vCPUs (AMD EPYC).", "r²SCAN single point (10 atoms, 224 k-points, spin-polarised): 17 s on 16 vCPUs (AMD EPYC).", "Together these used 11 vCPU-minutes."]}}